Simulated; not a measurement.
{"formula": "Ca6AuIn5", "space_group": "Cmmm", "property": "Bader charges", "method": {"name": "r²SCAN, with Bader's analysis of the density", "program": "our DFT code", "known_error": "In our tests on over 100 crystals, our DFT code's and VASP's mean charges of an element differed by 0.01 e in the median, and by about 0.3 e at most, in perchlorates, where our DFT code's match a calculation with all the electrons."}, "notes": ["Sites are numbered by element in the order of the structure's list, and are given only where an element's atoms differ by 0.05 e or more.", "A Bader charge is not an oxidation state: in a salt it's usually smaller, and in an alloy it also counts how the atoms share the space.", "Our own script averages the atoms' charges, and gives any maximum of the density on a bond between two like atoms of a non-metal or metalloid to those atoms.", "Electrons between the atoms, as in an electride, count as an atom's unless the density has a maximum there.", "The values leave out spin–orbit coupling."], "values": {"mean_charges_e": {"Ca": 1.32, "Au": -1.67, "In": -1.25}, "charges_of_unlike_sites_e": {"In1": -1.34, "In2": -1.24, "In3": -1.22}, "mean_basin_volumes_Å3": {"Ca": 15.3, "Au": 38.7, "In": 39.8}}, "structure": {"cell": {"a": 5.346, "b": 16.119, "c": 7.65}, "sites": [["Ca", "4k", 0, 0, 0.2374], ["Ca", "8n", 0, 0.3411, 0.2459], ["Au", "2b", 0.5, 0, 0], ["In", "2c", 0.5, 0, 0.5], ["In", "4i", 0, 0.1756, 0], ["In", "4j", 0, 0.1711, 0.5]], "relaxed_in": "r²SCAN", "starting_structure": "a calculated one from the Alexandria database"}, "ground_state": {"method": "r²SCAN", "program": "our DFT code", "energy_above_hull_meV_per_atom": 24, "magnetic_order": "none"}, "run_times": {"this_property": ["Our DFT code, r²SCAN single point with Bader charges (12 atoms, 270 k-points): 11 s on 16 vCPUs (AMD EPYC)."]}}